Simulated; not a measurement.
{"formula": "MgGa14Sn", "space_group": "Amm2", "property": "electric field gradients and quadrupole couplings", "method": {"name": "r²SCAN", "program": "dft", "known_error": "In our tests on 74 crystals, 83 quadrupole couplings of various elements lay typically 10% from the measured ones, and within 25% four times in five, though small ones can be far off."}, "notes": ["The gradients are for atoms at rest. Vzz is the tensor's principal value of largest size. A coupling is the size of eQVzz/h, for the isotope's tabulated quadrupole moment Q (Stone, IAEA, INDC(NDS)-0833, 2021). A site's number counts its element's sites in the structure's order.", "Spin–orbit coupling is left out, which can move the gradients at and beside Sn. In our tests it moved some heavy elements' by next to nothing, and Bi's in Bi₂Se₃ by over half.", "The remaining notes are on the crystal's structure and ground state.", "r²SCAN puts grey tin, the reference for Sn, about 0.1 eV per atom too far below white tin, the metal (against the real difference in Mehl et al., arXiv:2010.07168). So a metal's formation energy can be about 0.1 eV too high for each Sn atom, as our fit to measured intermetallics also finds, with a wide scatter. That changes its energy above the hull only where elemental Sn is a competing phase."], "caution": "Some of these results are doubtful; see the notes after them.", "structure": {"cell": {"a": 7.796, "b": 8.183, "c": 9.671}, "sites": [["Mg", "2a", 0, 0, 0], ["Ga", "2b", 0.5, 0, -0.049], ["Ga", "2b", 0.5, 0, 0.5819], ["Ga", "4c", 0.3089, 0, 0.1869], ["Ga", "4c", 0.2488, 0, 0.7657], ["Ga", "4d", 0, 0.2191, 0.729], ["Ga", "4e", 0.5, 0.1955, 0.3498], ["Ga", "8f", 0.2418, 0.2777, 0.0295], ["Sn", "2a", 0, 0, 0.3881]], "relaxed_in": "r²SCAN", "starting_structure": "a calculated one from the Alexandria database"}, "values": {"sites": {"Mg": {"Vzz_1e21_V_per_m2": 0.54, "asymmetry": 0.27, "isotope": "25Mg", "quadrupole_coupling_size_MHz": 2.59, "highest_NQR_line_MHz": 0.767}, "Ga1": {"Vzz_1e21_V_per_m2": -3.04, "asymmetry": 0.33, "Vzz_axis": "along c", "isotope": "69Ga", "quadrupole_coupling_size_MHz": 12.6, "highest_NQR_line_MHz": 6.4}, "Ga2": {"Vzz_1e21_V_per_m2": -2.94, "asymmetry": 0.94, "Vzz_axis": "along a", "isotope": "69Ga", "quadrupole_coupling_size_MHz": 12.2, "highest_NQR_line_MHz": 6.92}, "Ga3": {"Vzz_1e21_V_per_m2": 2.85, "asymmetry": 0.72, "Vzz_axis": "at 73° to its shortest bond (to Ga)", "isotope": "69Ga", "quadrupole_coupling_size_MHz": 11.8, "highest_NQR_line_MHz": 6.38}, "Ga4": {"Vzz_1e21_V_per_m2": -3.45, "asymmetry": 0.54, "Vzz_axis": "at 16° to its shortest bond (to Ga)", "isotope": "69Ga", "quadrupole_coupling_size_MHz": 14.3, "highest_NQR_line_MHz": 7.47}, "Ga5": {"Vzz_1e21_V_per_m2": 2.24, "asymmetry": 0.24, "Vzz_axis": "at 86° to its shortest bond (to Ga)", "isotope": "69Ga", "quadrupole_coupling_size_MHz": 9.25, "highest_NQR_line_MHz": 4.67}, "Ga6": {"Vzz_1e21_V_per_m2": 4.25, "asymmetry": 0.59, "Vzz_axis": "at 73° to its shortest bond (to Ga)", "isotope": "69Ga", "quadrupole_coupling_size_MHz": 17.6, "highest_NQR_line_MHz": 9.27}, "Ga7": {"Vzz_1e21_V_per_m2": -6.08, "asymmetry": 0.44, "Vzz_axis": "at 21° to its shortest bond (to Ga)", "isotope": "69Ga", "quadrupole_coupling_size_MHz": 25.1, "highest_NQR_line_MHz": 13.0}, "Sn": {"Vzz_1e21_V_per_m2": -2.78, "asymmetry": 0.03}}}, "ground_state": {"method": "r²SCAN", "program": "dft", "energy_above_hull_meV_per_atom": 131, "magnetic_order": "none"}, "notes_on_the_results": {"notes": ["At Ga1, a coarser mesh of k-points changes the gradient by 5%.", "At Ga5, a coarser mesh of k-points changes the gradient by 6%.", "By Löwdin's projections, Ga4's p orbital along the axis of Vzz holds 0.74 electrons, and the two across it 0.61 each on average; Ga6's p orbital along the axis of Vzz holds 0.56 electrons, and the two across it 0.66 each on average; Ga7's p orbital along the axis of Vzz holds 0.71 electrons, and the two across it 0.58 each on average. These counts move charge from anions to cations, so they compare only between sites with like neighbours, and to about 0.03 electron. In our tests an imbalance of under 0.2 electron followed the gradient poorly.", "At Mg and Sn, a coarser mesh of k-points may change the gradient by up to a quarter, or by 0.04 × 10²¹ V/m² where it is small.", "Where the asymmetry is near 1, Vzz's sign and axis say little.", "The remaining notes are on the crystal's structure and ground state.", "The crystal's relaxation moved far from the starting structure.", "Started from a learned potential's guess instead, DFT relaxes the crystal into another form, with space group Amm2 and 19.26 Å³ per atom, which is 6 meV per atom lower, and which the energy above the hull doesn't count."]}, "run_times": {"this_property": ["r²SCAN single point with electric field gradients, 2 runs (16 atoms): 18 s (300 k-points) and 38 s (600 k-points) on 16 vCPUs (AMD EPYC).", "r²SCAN single point (16 atoms, 300 k-points): 64 s on 16 vCPUs (Intel Xeon).", "Together these used 32 vCPU-minutes."]}}